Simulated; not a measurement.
{"fragment": "Al(CH3)2Cl", "formula": "AlC2H6Cl", "covered_by": "PF3*, 3 in the cell, or 3.2 a nm²", "face": "NiAl(110)", "about": "Part of a network of reactions for the thermal atomic layer deposition of NiAl on itself. The slab was cut from the crystal at rev-vdW-DF2's lattice (a = 2.881 Å), and is 6.2 Å thick, with its lowest 50% of atoms held and Al and Ni outermost. In rev-vdW-DF2 it had the lowest surface energy of 8 endings of 5 low-index faces that aren't polar, each in its smallest cell, at chemical potentials midway between those of the film's equilibria with its two neighbouring solids. In rev-vdW-DF2's tests of this slab with Cl, CO and an adatom, a finer k-mesh than the energies' moved an energy of adsorption by up to 0.02 eV (1.2%), a wider cell (where the site was the same) by 0.01 eV (1.1%), and more held layers by 0.04 eV (2.9%), where the percentages are of those energies' mean size.", "method": "Plane-wave PAW DFT in our DFT code. rev-vdW-DF2 made the structures and vibrations, from starts that learned potentials proposed, and r²SCAN+rVV10, optB88-vdW and RPBE are single points on those structures. optB88-vdW is close kin to rev-vdW-DF2, so their agreement shows little. RPBE has no dispersion, so it binds large fragments too weakly, to the slab and to each other. A star marks what is adsorbed. Energies are electronic, with no zero-point energy unless they say so. PET-MAD ran with D3 dispersion. The slab is Al32Ni32, with its lowest 32 atoms held, in a cell of 0.94 nm² by 27.5 Å, with a dipole correction. Its k-mesh is 2×2 shifted for structures and 3×3 for energies, which are extrapolated from a Gaussian smearing of 0.2 eV. Each energy had a search for lower electronic states. rev-vdW-DF2's also tested for a magnet, and the other methods have spin only where it found one. In a bond or a structure the slab's atoms are marked (s) and the layer's (l), and z is from the slab's highest atom under the layer alone. Atoms count as bonded within 1.22 times the sum of their covalent radii plus 0.1 Å, and hollows of different stacking aren't told apart. Wavenumbers are with the slab held still, so by the reduced mass the stretch of a bond to one of its atoms is too low, by up to about half where that atom is much the lighter. The layer is held still too, so the stretch of a heavy atom's bond to one of its light atoms can be several times too low. The layer's copies are spectators, and whatever the equation names is added to them. Every structure has that same count, which stay whole on the slab but are arranged anew, and its energy is taken against the layer alone, as its own search arranged it, which needn't be the lowest way. What is added can squeeze the spectators into the rest of a small cell, which can cost more than on a wide face at this coverage. Only a metal atom that is added, bare or in a complex, may bond to spectators, and not if one of its ligands is their like. Any other bond to one counts as another species, and so as another step. Whether such a layer would form, or last at a process's temperature, isn't tested here.", "the_layer_alone_in_rev-vdW-DF2": {"copies_by_their_bonds": {"P to 1 Ni": 3}}, "known_errors": ["Against 9 binding energies of H, O and small molecules on Ru, Rh and Ir, derived from measurements, the mean absolute error was 0.33 eV (29% of the mean size) in rev-vdW-DF2, 0.49 (43%) in r²SCAN+rVV10, 0.33 (29%) in optB88-vdW and 0.29 (25%) in RPBE. In rev-vdW-DF2, all of them were too strong. RPBE's error is mostly that of NH₃ and two alkanes, which it binds too weakly or not at all. In rev-vdW-DF2, 7 differences between them of over 0.2 eV (0.61 on average) were 25% off, and 100% had the right sign. So rev-vdW-DF2 missed our pass mark (0.2 eV and 25%, with differences under 50% off and 85% right in sign). Trends between faces are barely tested. No measured case had a halogen, a precursor or a large ligand, or was on Mo or a compound.", "In all 26 whole reactions that were checked against tabulated enthalpies (of metal halides, carbonyls and RuO₄), all four methods put the way from the gaseous precursor to the film too far uphill, by a mean 1.6 to 1.9 eV a molecule (47% to 57% of the mean size). Their spread doesn't show this error, and how it's shared among the steps is unknown.", "That check is of clean faces. Among spectators only two values were checked, water's binding among O on Ru and CO's barrier to burning among O on Rh (with 0.44 of a layer, against the measured 0.5), and the mean absolute error was 0.18 eV (20% of the mean size) in rev-vdW-DF2, 0.33 (37%) in r²SCAN+rVV10, 0.18 (21%) in optB88-vdW and 0.27 (30%) in RPBE. These are too few for a pass.", "A lower arrangement may exist. A fragment that is no step's reactant has seldom had such a start.", "Of 161 random states and tops on covered faces, a search twice as long from another seed found one lower by over 0.1 eV for 29 (18%), by 1.12 eV at most, and only a higher one for 25. It found one for 1 of the 2 that had none.", "In 14 random cases with no spin in the narrower cells, VASP's r²SCAN+rVV10 gave the saddles' heights over their two ends within 0.008 eV of this program's on average (1.0% of their mean size), and 0.04 eV at worst."], "search": "The learned potential PET-MAD relaxed 56 starts, and then 32 changes to the lowest. The starts brought the free molecule down onto the layer or into a hole in it, or took its poses from the clean face, so a lower form may lie behind a barrier. Some were set aside, as it broke up (7 starts); a spectator broke up (2 starts). Another learned potential relaxed the lowest again. DFT relaxed 6 of the proposed structures.", "reaction": "Al(CH3)2Cl(g) → Al(CH3)2Cl*", "its_energy_eV": {"covered": {"rev-vdW-DF2": -0.81, "r²SCAN+rVV10": -1.03, "optB88-vdW": -0.94, "RPBE": 0.74, "range": "1.77 eV, 201% of their mean size (0.22 eV without RPBE)", "signs": "differ, but only by RPBE's"}, "clean": {"rev-vdW-DF2": -1.16, "r²SCAN+rVV10": -1.28, "optB88-vdW": -1.21, "RPBE": -0.26}}, "rise_from_the_clean_face_eV": {"rev-vdW-DF2": 0.35, "r²SCAN+rVV10": 0.25, "optB88-vdW": 0.28, "RPBE": 0.99, "range": "0.74 eV, 158% of their mean size (0.10 eV without RPBE)", "signs": "agree"}, "entrance": "PET-MAD pressed the molecule through the layer onto the slab and lifted it off in several ways, and DFT relaxed only the highest point of the lowest one or two, with the height of its centre held and springs that keep its bonds from stretching far, which can raise it. A point whose layer then moved by over 0.8 Å is passed over, so the easiest way in may be lower. It lay 4.7 Å from the slab, and at -0.30 eV against the free molecule in rev-vdW-DF2. So no clear barrier over the gas was seen, but the potential may hide one further in.", "in_rev-vdW-DF2": {"bonded": "Al to 1 Ni; Cl to 1 Al", "bonded_on_the_clean_face": "Al to 1 Al and 1 Ni; Cl to 1 Al", "bonds_to_the_slab_Å": {"Al1–Ni(s)": [2.55], "Cl10–Al(s)": [2.41]}, "own_bonds_Å": {"Al1–C2": 1.96, "Al1–C6": 1.97, "Al1–Cl10": 2.39}, "bader_charge_e": -0.09, "bader_charges_e": {"Al1": 2.12, "C2": -0.71, "C6": -0.69, "Cl10": -0.82}, "work_function_eV": {"the_layer_alone": 5.2, "with_it": 5.23}, "wavenumbers_cm-1": "69 81 91 113 118 151 171 184 196 216 225 269 558 567 603 648 665 709 1157 1167 1386 1394 1397 1415 2927 2933 3009 3014 3037 3075", "to_the_nearest_spectators_Å": ["H3–F(l) 2.37", "Cl10–F(l) 3.09", "Cl10–P(l) 3.31"], "structure_Å": "Al1 0.00 0.00 2.28; C2 -1.47 -0.67 3.40; H3 -2.17 -1.38 2.95; H4 -2.04 0.16 3.83; H5 -0.97 -1.19 4.23; C6 1.03 1.45 3.13; H7 1.83 1.88 2.51; H8 1.50 1.06 4.05; H9 0.36 2.26 3.43; Cl10 1.41 -1.93 2.32; Ni(s) -0.02 -0.11 -0.27; Al(s) 0.83 -2.46 0.04; F(l) -2.50 -3.73 2.87; F(l) 3.62 0.15 2.85; P(l) 1.43 -5.23 2.04"}, "doubts": ["Some of these results are doubtful; see the notes after them."], "notes_on_the_results": {"doubts": ["On PET-MAD 7 of 56 starts of Al(CH3)2Cl* broke up, so it may split where it reaches the slab, as most of those starts put it in a ready hole in the layer. Its state is only the lowest that stayed whole."]}, "run_times": ["a search for a fragment's layers with the learned potential PET-MAD (96 atoms): 1,125 s on 16 vCPUs (AMD EPYC).", "anneals by molecular dynamics, and relaxations with a learned potential, and not DFT (76 atoms): 105 s on one shared H100.", "relaxations with a learned potential, and not DFT, 2 runs (76 to 86 atoms): 1 to 2 s each on one shared H100.", "rev-vdW-DF2 relaxation of a slab in our DFT code, 11 runs (76 to 86 atoms): 41 to 557 s each on 16 vCPUs (AMD EPYC, Intel Xeon).", "rev-vdW-DF2 single point on a slab in our DFT code, with a search for lower electronic states, 6 runs (76 to 86 atoms): 27 to 454 s each on 16 vCPUs (AMD EPYC, Intel Xeon).", "a search for a fragment's poses with the learned potential PET-MAD (74 atoms): 633 s on 16 vCPUs (AMD EPYC).", "a search for a fragment's poses among spectators with the learned potential PET-MAD (86 atoms): 1,097 s on 16 vCPUs (Intel Xeon).", "r²SCAN+rVV10 single point on a slab in our DFT code, with a search for lower electronic states, 3 runs (76 to 86 atoms): 110 to 245 s each on 16 vCPUs (AMD EPYC, Intel Xeon).", "optB88-vdW single point on a slab in our DFT code, with a search for lower electronic states, 3 runs (76 to 86 atoms): 38 to 72 s each on 16 vCPUs (AMD EPYC, Intel Xeon).", "RPBE single point on a slab in our DFT code, with a search for lower electronic states, 3 runs (76 to 86 atoms): 34 to 120 s each on 16 vCPUs (AMD EPYC, Intel Xeon).", "rev-vdW-DF2 force constants of an adsorbate by finite differences in our DFT code, 2 runs (86 atoms): 371 to 633 s each on 16 vCPUs (AMD EPYC, Intel Xeon).", "rev-vdW-DF2 relaxation with a molecule's height held in our DFT code, with the learned potential PET-MAD choosing the steps, 2 runs (86 atoms): 41 to 73 s each on 16 vCPUs (AMD EPYC)."]}